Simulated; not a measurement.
{"formula": "Ca2MgO2Br2", "space_group": "I4/mmm", "property": "refractive index and optical absorption", "method": {"name": "r²SCAN+rVV10 by independent particles, moved to HSE06's gap, without excitons, local fields, phonons or spin–orbit coupling", "program": "dft", "known_error": "In our tests on 54 crystals with direct gaps over 1.2 eV, it missed the refractive index measured below the gap by 3% on average, while Abbe numbers were about a quarter too high, and absorption near the edge was often only half the measured."}, "notes": ["Local fields would lower the index and the absorption most for light polarised perpendicular to its layers. In our tests on four layered semiconductors, that index less the one within the layers was 0.2 to 0.6 too high, so a large birefringence may be half the real one, and a small one many times too small or of the wrong sign.", "Coordinates of k are in the reciprocal axes of the conventional cell.", "The remaining notes are on the crystal's structure and ground state.", "The gap in r²SCAN+rVV10 is typically 20 to 30% too narrow, by our tests."], "values": {"refractive_index_at_long_wavelengths": 1.85, "electronic_permittivity": 3.41, "refractive_index_at_589_nm": 1.88, "refractive_index_at_589_nm_by_polarisation": {"across c": 1.87, "along c": 1.9}, "birefringence_at_long_wavelengths": 0.027, "birefringence_at_589_nm": 0.03, "abbe_number": 41, "onset_of_direct_absorption_at_1_per_μm_eV": 6.11, "onset_above_band_gap_eV": 0.58, "onset_of_direct_absorption_at_10_per_μm_eV": 6.52, "direct_absorption_at_589_nm_per_μm": 0, "efficiency_of_an_ideal_solar_cell_0.5_μm_thick_by_direct_absorption_percent": 0.0}, "structure": {"cell": {"a": 3.944, "c": 16.489}, "sites": [["Ca", "4e", 0, 0, 0.4099], ["Mg", "2a", 0, 0, 0], ["O", "4c", 0, 0.5, 0], ["Br", "4e", 0, 0, 0.1716]], "relaxed_in": "r²SCAN+rVV10", "starting_structure": "a calculated one from the Alexandria database"}, "ground_state": {"method": "r²SCAN+rVV10", "program": "dft", "energy_above_hull_meV_per_atom": 64, "magnetic_order": "none"}, "notes_on_the_results": {"notes": ["Every transition is moved up by 1.00 eV, which makes the least direct gap 5.82 eV, as in HSE06. The band gap in HSE06 is 5.53 eV, and without phonons nothing is absorbed between the two.", "The transition across r²SCAN+rVV10's least direct gap, at the zone-boundary point k = (0, 0, 1), is weak: its Kane energy 2|p|²/m is 0.50 eV, as a mean over polarisations (0.76 across c and 0.00 along c). That is summed over the 2 transitions within about 0.03 eV of the lowest. The first transition at that point whose mean Kane energy is 1 eV or more lies 0.96 eV higher.", "Some polarisation reaches 1 per μm at 6.06 eV, and at 6.32 eV all of them do, a spread of 0.26 eV. By axis, it is first reached at 6.06 eV across c and 6.32 eV along c.", "Up to 13 eV, the mean ε₂, smoothed by 0.1 eV, has peaks of 1.6 at 6.7 eV, 6.3 at 8.0 eV, 7.8 at 8.7 eV and 3.2 at 11.5 eV.", "The onsets share the error of HSE06's gap. In our tests on crystals other than halides to which it gave 4 to 6 eV, HSE06 missed 14 measured band gaps by 0.4 eV on average, nearly always too narrow, and 28 edges of absorption by as much, either way."]}, "run_times": {"this_property": ["HSE06 single point with band energies (7 atoms, 75 k-points, bands at 3 k-points): 11 s on 16 vCPUs (Intel Xeon).", "r²SCAN+rVV10 single point with independent-particle optics (7 atoms, 147 k-points, 64 bands, k·p interpolation between the k-points): 34 s on 4 vCPUs (Intel Xeon).", "r²SCAN+rVV10 single point with independent-particle optics (7 atoms, 147 k-points, 1 k-point for the optics, 26 empty bands): 16 s on 4 vCPUs (Intel Xeon).", "Together these used 6.3 vCPU-minutes."]}}